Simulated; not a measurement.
{"formula": "AgAlTe2", "space_group": "I-42d", "property": "refractive index and optical absorption", "method": {"name": "r²SCAN+rVV10 by independent particles, moved to HSE06's gap, without excitons, local fields, phonons or spin–orbit coupling", "program": "dft", "known_error": "In our tests on 54 crystals with direct gaps over 1.2 eV, it missed the refractive index measured below the gap by 3% on average, while Abbe numbers were about a quarter too high, and absorption near the edge was often only half the measured."}, "notes": ["If p, d or f levels of Te form a band edge, spin–orbit coupling mixes them, which can shrink the spread between polarisations.", "The onsets share the error of HSE06's gap. In our tests on 80 compounds of Cu or Ag, HSE06 missed the measured gap by 0.35 eV on average, and was usually too narrow.", "The remaining notes are on the crystal's structure and ground state.", "r²SCAN+rVV10 puts Cu's and Ag's filled d levels too high, so such a compound's gap is typically 0.6 to 1.1 eV too narrow, and can close.", "With spin–orbit coupling a gap in r²SCAN+rVV10 is usually too narrow, so it needn't be nearer the real one than the gap without."], "caution": "Some of these results are doubtful; see the notes after them.", "structure": {"cell": {"a": 6.346, "c": 12.017}, "sites": [["Ag", "4a", 0, 0, 0], ["Al", "4b", 0, 0, 0.5], ["Te", "8d", 0.2708, 0.25, 0.125]], "relaxed_in": "r²SCAN+rVV10", "starting_structure": "a measured one from the Crystallography Open Database"}, "values": {"refractive_index_at_long_wavelengths": 2.72, "electronic_permittivity": 7.42, "refractive_index_at_589_nm": 3.06, "refractive_index_at_589_nm_by_polarisation": {"across c": 3.06, "along c": 3.08}, "birefringence_at_long_wavelengths": 0.032, "birefringence_at_589_nm": 0.025, "abbe_number": null, "onset_of_direct_absorption_at_1_per_μm_eV": 2.3, "onset_above_band_gap_eV": 0.18, "onset_of_direct_absorption_at_10_per_μm_eV": 3.02, "direct_absorption_at_589_nm_per_μm": 0, "efficiency_of_an_ideal_solar_cell_0.5_μm_thick_by_direct_absorption_percent": 16.2}, "ground_state": {"method": "r²SCAN+rVV10", "program": "dft", "energy_above_hull_meV_per_atom": 0, "magnetic_order": "none"}, "notes_on_the_results": {"notes": ["Every transition is moved up by 0.41 eV, which makes the least direct gap 2.12 eV, as in HSE06. That is also its band gap.", "The transition across r²SCAN+rVV10's least direct gap, at Γ, is allowed: its Kane energy 2|p|²/m is 3.5 eV, as a mean over polarisations (0.00 across c and 11 along c).", "Some polarisation reaches 1 per μm at 2.16 eV, and at 2.35 eV all of them do, a spread of 0.18 eV. By axis, it is first reached at 2.35 eV across c and 2.16 eV along c.", "Up to 9 eV, the mean ε₂, smoothed, has peaks of 8.0 at 3.4 eV, 13 at 4.4 eV and 12 at 5.0 eV.", "The mean index rises by 0.3189 from 656 to 486 nm, for an Abbe number of 6.5, which doesn't count, since the crystal absorbs at or near those wavelengths.", "Sunlight (AM1.5G) offers 12.1 mA/cm² above the band gap of 2.12 eV, of which a film 500 nm thick on a mirror, with no reflection at its front, absorbs 9.7. With only the radiative loss of a perfect absorber with that gap, a film's efficiency would be 16.2%.", "Spin–orbit coupling, which is left out, narrows the least direct gap by 0.20 eV, and may move the onsets by as much. The absorption at 589 nm could then be much stronger."]}, "run_times": {"this_property": ["HSE06 single point with band energies (8 atoms, 75 k-points, bands at 4 k-points): 80 s on 16 vCPUs (Intel Xeon).", "r²SCAN+rVV10 single point with independent-particle optics, 2 runs (8 atoms, 75 k-points): 33 s (1 k-point for the optics, 16 empty bands) and 2.1 min (43 empty bands) on 4 vCPUs (Intel Xeon).", "Together these used 32 vCPU-minutes."]}}